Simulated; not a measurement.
{"formula": "Li10B14O25Cl2", "space_group": "F23", "property": "Seebeck coefficient against doping and temperature", "of": {"carriers": "electrons"}, "method": {"name": "Boltzmann equation at a constant relaxation time, on HSE06's bands with spin–orbit coupling, as our own script fitted them to its levels and r²SCAN's", "program": "The DFT code and BoltzTraP2 26.3.1", "known_error": "In our only tests with gaps over 1 eV in r²SCAN, on three oxides and TiCoSb, whose gaps reach 2.2 eV, it fell short of all 14 measured coefficients, typically by a third."}, "notes": ["BoltzTraP2 interpolated the bands from 13 k-points that symmetry leaves distinct, and misses further points near the edges by about 4 meV.", "Each mass is that of one parabolic band with as many electrons and the same conductivity or Seebeck coefficient.", "While one sign of carrier conducts, the coefficient depends on how the relaxation time changes with energy, and not on its length. The second set of values has scattering in proportion to the density of states, which in doped crystals missed measurements by more, nearly always falling short, and sometimes had the wrong sign.", "The highest power factor is sought among the dopings of 10¹⁷ to 10²¹ per cm³ that give the coefficient the carriers' own sign, and leave the Fermi level within 0.5 eV of the gap.", "Doping only moves the Fermi level in the static crystal's bands, which is crude at 10²¹ per cm³. Phonon drag and polarons are left out, and whether the crystal can be so doped or so heated isn't calculated.", "The remaining notes are on the crystal's structure and ground state.", "The gap in r²SCAN is typically 20 to 30% too narrow, by our tests."], "caution": "Some of these results are doubtful; see the notes after them.", "values": {"net_doping_per_cm3": [1e+18, 1e+19, 1e+20, 1e+21], "seebeck_coefficient_microvolt_per_K": {"300 K": [-531, -335, -153, -17], "600 K": [-617, -419, -224, -38], "900 K": [-656, -457, -259, -56]}, "seebeck_coefficient_with_scattering_by_density_of_states_microvolt_per_K": {"300 K": [-468, -273, -96, 45], "600 K": [-559, -362, -167, 18], "900 K": [-610, -411, -214, -12]}, "conductivity_over_relaxation_time_1e18_per_ohm_m_s": {"300 K": [0.017, 0.17, 1.6, 7.0], "600 K": [0.011, 0.11, 0.97, 4.8], "900 K": [0.0064, 0.064, 0.6, 3.4]}, "fermi_level_above_the_conduction_band_bottom_eV": {"300 K": [-0.1, -0.04, 0.04, 0.17], "600 K": [-0.27, -0.15, -0.02, 0.14], "900 K": [-0.46, -0.28, -0.1, 0.11]}, "conductivity_mass_in_electron_masses": {"300 K": [1.6, 1.6, 1.8, 4.0], "600 K": [2.7, 2.7, 2.9, 5.8], "900 K": [4.4, 4.4, 4.7, 8.2]}, "seebeck_mass_in_electron_masses": {"300 K": [1.3, 1.3, 1.4, 0.57], "600 K": [1.3, 1.3, 1.3, 0.64], "900 K": [1.2, 1.2, 1.1, 0.64]}, "highest_power_factor_over_relaxation_time_1e10_W_per_m_K2_s": {"300 K": 3.6, "600 K": 5.1, "900 K": 4.5}, "doping_at_that_power_factor_per_cm3": {"300 K": 1e+20, "600 K": 2e+20, "900 K": 2e+20}, "seebeck_coefficient_at_that_power_factor_microvolt_per_K": {"300 K": -156, "600 K": -187, "900 K": -197}, "gap_of_these_bands_eV": 8.29}, "structure": {"cell": {"a": 12.093}, "sites": [["Li", "16e", 0.1153, 0.1153, 0.1153], ["Li", "24f", 0.2929, 0, 0], ["B", "16e", 0.3309, 0.3309, 0.3309], ["B", "16e", 0.8507, 0.8507, 0.8507], ["B", "24g", 0.5007, 0.25, 0.25], ["O", "4c", 0.25, 0.25, 0.25], ["O", "48h", 0.0677, 0.1507, 0.7719], ["O", "48h", 0.0702, 0.2316, 0.3477], ["Cl", "4a", 0, 0, 0], ["Cl", "4b", 0.5, 0.5, 0.5]], "relaxed_in": "r²SCAN", "starting_structure": "a calculated one from the Materials Project"}, "ground_state": {"method": "r²SCAN", "program": "dft", "energy_above_hull_meV_per_atom": 0, "magnetic_order": "none"}, "notes_on_the_results": {"notes": ["The bands are r²SCAN's, corrected by a fit to HSE06's own levels at 20 k-points. Near the edges the fit misses a point that is left out of it by about 8 meV, on average.", "The bands have a gap of 8.29 eV, against a gap of 7.06 eV in r²SCAN with spin–orbit coupling.", "Within 0.3 eV of their bottom, the conduction bands have minima at Γ (one valley). Near the valence band's top the fit misses one of HSE06's own levels by 30 meV."]}, "run_times": {"this_property": ["r²SCAN+SOC single point with band energies, 3 runs (51 atoms, 3×3×3 k-mesh): from 9 s (bands at 3 k-points) to 32 s (bands at 31 k-points) on 16 vCPUs (AMD EPYC), summing to 56 s.", "Gaussian-process model of a hybrid's correction to the bands, 3 runs: 1 s each on 4 vCPUs (Intel Xeon), summing to 3 s.", "HSE06+SOC single point with band energies, 2 runs (51 atoms, 2×2×2 k-mesh, light settings): 4.0 min (bands at 8 k-points) and 5.4 min (bands at 9 k-points) on 32 vCPUs (Intel Xeon).", "BoltzTraP2, band interpolation and Boltzmann transport (51 atoms, 56 bands, 13 irreducible k-points): 9 s on 4 vCPUs (Intel Xeon).", "BoltzTraP2, band interpolation and search for valleys (51 atoms, 56 bands, 13 irreducible k-points): 2 s on 4 vCPUs (Intel Xeon).", "Together these used 5.3 vCPU-hours."]}}